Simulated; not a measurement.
{"material": "amorphous SiO₂/largely crystalline HfO₂ with an oxide layer of 50% Nb and 50% Tm, at 10.9×10¹⁴ cations/cm²", "family": "thinner and thicker dipole layers between amorphous silica and largely crystalline hafnia", "design": {"dopant": "Nb", "codopant": "Tm", "share": 50, "cations": 12}, "added_cations_1e14_per_cm2": {"Nb": 5.44, "Tm": 5.44}, "method": "Learned potentials made this structure. NEP89 quenched the two films, and PET-MAD relaxed them, and then, with every mass set to 25 u, melted the middle of the stack at 5000 K, held it at 3200 K for 4.5 ps, cooled it to 1400 K in 9 ps and then to 100 K, and relaxed it. r²SCAN in our DFT code at 500 eV (PAW, Γ point, dipole correction) then relaxed it for up to 12 steps, towards 0.12 eV/Å. Atoms tagged 0 stayed where the potentials put them, and those tagged 2 moved as one body. The undoped stacks' and crystalline oxides' values were calculated beforehand in our DFT code, with the same PAW files. A threshold shift is the vacuum step of a blank, which is the same stack with a layer of HfO₂, less this stack's. The learned potential is poor for open 4f shells, so it melted Lu in place of Tm, and only the DFT relaxation tells the two apart. There Tm is trivalent, with its 4f electrons held in the core, so their levels are left out of the gap. The blank's layer has as many cations as this one. What HSE06 adds to the blank is taken from a blank with eight. No cell was tested for whether bonds still join the silica to the hafnia.", "check_against_measurements": "At this dose the method failed its check. With La, Al and Y, mean shifts from the blank were 0.37 V off, where predicting no shift gives 0.29, though the three came out in the measured order. From the stack with no layer, which wasn't the check's zero, they were 0.20 V off. The measured values were interpolated or scaled from other doses, and the other elements and quantities are unchecked at this one. No measured shift was compared for Nb. No measured shift was compared for Tm.", "limits": "There is no silicon channel, gate metal or fixed charge, and the layer was put at the interface by hand. The potentials have no explicit long-range electrostatics. PET-MAD's energies favour large dipoles more than r²SCAN's do, so it probably exaggerates differences between layers. The slab's free faces can set its gap. The melt's height is fixed by an assumed volume for each oxide, which the added thickness mostly repeats.", "note": "This is one small glass. Its step scatters from glass to glass by 0.6 to 1.2 V, depending on the layer, so only the mean of many is a prediction. A state's shares are as our DFT code divides it among the atoms, and another division would give other shares.", "caution": "Some of these results are doubtful; see the notes after them.", "zero_of_the_shifts": "The blank only adds HfO₂ to HfO₂, which should shift nothing, yet its vacuum step lies 0.41 ± 0.05 V from that of the stack with no layer, for an unknown cause. So the zero of these shifts is unsure by about that much, and those from the blank were mostly more negative than the measured ones. This layer's mean shift is negative from the blank and positive from the stack with no layer, so the calculation doesn't show which way it moves a threshold.", "threshold_shift_of_all_cells_V": {"mean": -0.107, "standard_error": 0.078, "cells": 128, "mean_from_the_stack_with_no_layer": 0.303}, "r2SCAN": {"vacuum_step_hafnia_less_silica_eV": -0.695, "slab_gap_eV": 3.003, "highest_filled_state_shares": {"Si": 0.0, "O": 0.95, "Hf": 0.05, "Nb": 0.0, "Tm": 0.0}, "lowest_empty_state_shares": {"Si": 0.03, "O": 0.31, "Hf": 0.0, "Nb": 0.65, "Tm": 0.0}, "threshold_shift_V": -0.759, "largest_force_left_eV_per_angstrom": 0.081, "dopants": {"Nb": {"effective_coordination_number": 5.23, "oxygen_bond_angstrom": 1.964, "share_of_its_oxygens_on_Si": 0.32, "share_of_its_oxygens_on_Hf": 0.55}, "Tm": {"effective_coordination_number": 5.66, "oxygen_bond_angstrom": 2.234, "share_of_its_oxygens_on_Si": 0.35, "share_of_its_oxygens_on_Hf": 0.5}}, "Si_O_Si_bridges": 40, "oxygens_on_one_Si": 16, "O_O_bonds": 0}, "structure_from_the_learned_potentials": {"cell_angstrom": [10.5, 10.5, 31.0], "elements": "Si O O O O Si O Si O O O O O O O O Si O O O O Si Si O Si Si Si Si O O O O O O O O O Si O O O Si Si O O O Si O Si Si Si Si O O Si O O O O O O O Si Si O O Si Si O Si O O O O O O O Hf O O O O O O Hf Hf Hf Hf Hf Hf Hf O O Hf Hf Hf Hf Hf Hf Hf Hf Hf Hf O O O O O Hf O O O Hf O O Hf O O O O O O O O O O O O O Hf O O Hf O O O O O Hf O O O O O O O O O O O O Nb Tm Nb O Nb Nb Nb O O Tm O O Tm O Tm Nb O O O O O O O O O O O Tm Tm", "tags": "000001100110010111111111100010001000000110111110011101001001010011111110221112121112121112222121111112212212211121221112221222122211222211122112111111111111111111111111111111111111", "positions_angstrom": [[9.438, 1.567, 7.379], [3.667, 6.087, 7.538], [10.252, 8.343, 5.758], [7.912, 2.169, 7.532], [0.241, 3.894, 8.66], [4.579, 8.864, 12.566], [5.062, 9.229, 18.721], [0.986, 3.529, 7.286], [6.335, 0.138, 7.293], [8.116, 3.679, 12.684], [3.956, 1.104, 10.708], [3.45, 8.221, 9.061], [4.907, 9.695, 5.401], [1.796, 0.804, 12.228], [9.073, 8.654, 8.258], [0.306, 1.492, 16.068], [1.133, 2.282, 12.39], [6.036, 2.462, 11.653], [10.438, 5.082, 11.023], [3.268, 9.258, 11.716], [7.068, 9.376, 15.255], [6.453, 7.064, 10.792], [7.551, 2.249, 12.131], [1.474, 7.042, 13.779], [9.788, 4.779, 9.591], [6.342, 1.71, 7.648], [2.511, 9.424, 8.471], [1.383, 8.343, 5.962], [5.154, 10.207, 13.266], [2.467, 2.821, 7.409], [5.47, 8.047, 7.342], [5.261, 2.635, 6.832], [4.376, 4.867, 12.984], [9.355, 0.16, 6.598], [1.267, 4.969, 6.612], [10.402, 2.577, 6.523], [9.43, 6.233, 8.998], [3.481, 10.419, 5.813], [10.253, 1.352, 8.773], [1.934, 10.253, 9.724], [5.486, 6.598, 9.542], [2.72, 5.62, 6.292], [3.276, 4.492, 11.92], [7.025, 5.863, 11.726], [5.803, 2.054, 9.157], [3.512, 6.234, 15.518], [2.734, 0.137, 11.093], [7.583, 8.795, 6.013], [6.082, 9.27, 6.478], [4.927, 2.378, 10.482], [2.882, 7.439, 14.608], [9.195, 7.72, 9.579], [2.229, 6.995, 5.528], [8.517, 1.441, 11.058], [9.071, 9.065, 6.669], [2.196, 9.582, 5.243], [8.284, 9.538, 17.427], [1.453, 8.596, 7.568], [3.56, 4.339, 5.625], [7.759, 7.864, 10.264], [3.37, 10.364, 7.453], [10.365, 7.801, 10.804], [4.518, 7.212, 8.35], [3.714, 2.834, 6.312], [7.549, 1.181, 13.368], [0.198, 2.362, 13.693], [8.459, 8.866, 15.913], [7.87, 5.283, 13.022], [2.275, 5.773, 11.585], [9.608, 2.172, 10.094], [3.957, 3.706, 10.619], [3.457, 1.497, 5.382], [0.261, 9.75, 23.731], [3.765, 1.976, 23.939], [3.263, 3.873, 16.31], [1.985, 3.221, 21.909], [5.332, 3.277, 21.997], [7.264, 0.504, 25.319], [4.92, 6.143, 20.778], [7.26, 9.75, 23.732], [10.13, 6.309, 21.105], [5.49, 8.874, 22.038], [0.961, 3.1, 17.723], [5.512, 6.911, 25.75], [7.415, 2.641, 17.528], [3.763, 0.502, 25.318], [8.854, 2.161, 20.503], [7.356, 9.782, 21.681], [1.592, 7.158, 19.96], [2.012, 8.341, 24.215], [9.013, 3.094, 24.235], [9.011, 4.468, 25.704], [2.014, 1.654, 25.755], [8.986, 7.478, 20.009], [5.512, 8.341, 24.215], [0.302, 9.952, 21.63], [0.412, 1.008, 17.996], [5.603, 2.302, 20.22], [5.774, 7.244, 19.293], [3.859, 4.699, 21.566], [3.621, 9.518, 21.581], [7.262, 5.76, 25.329], [3.762, 5.761, 25.329], [6.286, 7.775, 17.257], [9.012, 6.91, 25.75], [5.511, 9.715, 25.682], [7.555, 6.31, 19.048], [2.01, 4.468, 25.704], [5.513, 3.093, 24.236], [2.103, 0.47, 21.826], [7.543, 1.395, 15.903], [1.892, 8.466, 22.111], [0.262, 5.76, 25.328], [7.258, 3.243, 19.554], [3.76, 4.501, 23.75], [0.263, 0.504, 25.318], [4.174, 0.804, 20.663], [9.369, 6.065, 13.073], [1.943, 5.231, 18.942], [0.261, 4.502, 23.748], [5.512, 4.469, 25.703], [7.263, 4.503, 23.749], [7.279, 8.643, 20.019], [0.262, 1.979, 23.939], [9.015, 9.713, 25.683], [2.011, 6.91, 25.748], [9.036, 1.612, 18.483], [3.762, 7.224, 23.933], [0.261, 7.224, 23.931], [9.012, 8.34, 24.215], [0.153, 8.741, 20.023], [9.241, 3.306, 22.108], [2.014, 3.093, 24.235], [9.013, 1.653, 25.757], [7.262, 7.224, 23.932], [7.264, 1.978, 23.94], [4.682, 5.86, 18.115], [3.708, 3.272, 19.974], [0.337, 4.571, 21.678], [5.515, 1.653, 25.757], [2.013, 9.716, 25.683], [8.871, 4.289, 17.25], [8.975, 8.51, 22.023], [3.758, 9.749, 23.73], [2.408, 8.619, 15.596], [8.723, 3.568, 9.826], [2.32, 7.36, 17.827], [7.062, 5.41, 14.43], [0.917, 5.333, 16.406], [4.116, 7.814, 13.667], [6.154, 1.177, 18.308], [5.986, 0.694, 14.649], [7.371, 5.925, 16.755], [10.498, 4.682, 18.121], [8.881, 7.309, 16.087], [2.449, 1.777, 20.408], [3.057, 5.494, 17.377], [6.319, 9.803, 17.429], [5.683, 8.174, 11.651], [0.405, 2.496, 10.98], [5.023, 4.408, 14.898], [3.026, 8.583, 19.887], [2.115, 5.784, 21.437], [3.043, 9.434, 17.685], [2.453, 0.974, 18.656], [1.322, 3.324, 15.57], [0.514, 6.502, 12.102], [0.866, 9.629, 17.568], [10.13, 3.902, 19.846], [4.941, 10.39, 16.216], [5.138, 2.258, 14.575], [9.756, 9.452, 15.139], [10.312, 6.692, 18.521], [9.115, 0.504, 21.715], [6.276, 4.044, 16.709], [6.962, 1.11, 20.993], [0.459, 1.322, 20.203], [2.258, 3.414, 12.698], [0.545, 7.792, 16.489], [9.352, 0.964, 14.677]]}, "structure_after_r2SCAN": {"cell_angstrom": [10.5, 10.5, 31.0], "elements": "Si O O O O Si O Si O O O O O O O O Si O O O O Si Si O Si Si Si Si O O O O O O O O O Si O O O Si Si O O O Si O Si Si Si Si O O Si O O O O O O O Si Si O O Si Si O Si O O O O O O O Hf O O O O O O Hf Hf Hf Hf Hf Hf Hf O O Hf Hf Hf Hf Hf Hf Hf Hf Hf Hf O O O O O Hf O O O Hf O O Hf O O O O O O O O O O O O O Hf O O Hf O O O O O Hf O O O O O O O O O O O O Nb Tm Nb O Nb Nb Nb O O Tm O O Tm O Tm Nb O O O O O O O O O O O Tm Tm", "tags": "000001100110010111111111100010001000000110111110011101001001010011111110221112121112121112222121111112212212211121221112221222122211222211122112111111111111111111111111111111111111", "positions_angstrom": [[9.438, 1.567, 7.379], [3.667, 6.087, 7.538], [10.252, 8.343, 5.758], [7.912, 2.169, 7.532], [0.241, 3.894, 8.66], [4.517, 8.754, 12.517], [5.026, 8.99, 18.636], [0.986, 3.529, 7.286], [6.335, 0.138, 7.293], [8.092, 3.61, 12.642], [3.962, 1.007, 10.71], [3.45, 8.221, 9.061], [4.907, 9.695, 5.401], [1.778, 0.76, 12.219], [9.073, 8.654, 8.258], [0.283, 1.243, 15.965], [1.094, 2.227, 12.368], [5.994, 2.434, 11.63], [10.438, 5.044, 11.009], [3.188, 9.174, 11.705], [7.033, 9.181, 15.136], [6.439, 7.019, 10.758], [7.502, 2.184, 12.103], [1.422, 6.919, 13.816], [9.777, 4.775, 9.579], [6.342, 1.71, 7.648], [2.511, 9.424, 8.471], [1.383, 8.343, 5.962], [5.089, 10.079, 13.235], [2.467, 2.821, 7.409], [5.47, 8.047, 7.342], [5.261, 2.635, 6.832], [4.379, 4.751, 12.921], [9.355, 0.16, 6.598], [1.267, 4.969, 6.612], [10.402, 2.577, 6.523], [9.43, 6.233, 8.998], [3.481, 10.419, 5.813], [10.253, 1.352, 8.773], [1.904, 10.239, 9.713], [5.485, 6.55, 9.502], [2.72, 5.62, 6.292], [3.232, 4.422, 11.898], [7.003, 5.818, 11.691], [5.77, 2.011, 9.147], [3.489, 6.041, 15.432], [2.712, 0.078, 11.091], [7.583, 8.795, 6.013], [6.082, 9.27, 6.478], [4.882, 2.316, 10.47], [2.888, 7.281, 14.56], [9.187, 7.713, 9.583], [2.229, 6.995, 5.528], [8.473, 1.415, 11.003], [9.071, 9.065, 6.669], [2.196, 9.582, 5.243], [8.266, 9.335, 17.292], [1.453, 8.596, 7.568], [3.56, 4.339, 5.625], [7.737, 7.836, 10.238], [3.37, 10.364, 7.453], [10.338, 7.782, 10.816], [4.518, 7.212, 8.35], [3.714, 2.834, 6.312], [7.488, 1.086, 13.301], [0.131, 2.264, 13.646], [8.422, 8.657, 15.776], [7.83, 5.209, 12.983], [2.25, 5.72, 11.591], [9.577, 2.166, 10.08], [3.871, 3.611, 10.585], [3.457, 1.497, 5.382], [0.195, 9.396, 23.61], [3.7, 1.622, 23.818], [3.249, 3.681, 16.243], [1.91, 2.884, 21.794], [5.275, 2.95, 21.902], [7.198, 0.15, 25.199], [4.879, 5.83, 20.685], [7.194, 9.396, 23.612], [10.142, 6.028, 20.982], [5.44, 8.53, 21.887], [0.944, 2.845, 17.639], [5.446, 6.557, 25.63], [7.386, 2.422, 17.465], [3.698, 0.148, 25.197], [8.788, 1.859, 20.413], [7.304, 9.482, 21.566], [1.539, 6.875, 19.918], [1.946, 7.987, 24.094], [8.947, 2.74, 24.114], [8.945, 4.114, 25.583], [1.948, 1.3, 25.634], [8.944, 7.188, 19.908], [5.447, 7.987, 24.094], [0.248, 9.652, 21.524], [0.37, 0.752, 17.893], [5.552, 1.996, 20.118], [5.718, 7.011, 19.24], [3.826, 4.385, 21.461], [3.579, 9.204, 21.469], [7.196, 5.406, 25.209], [3.696, 5.407, 25.208], [6.287, 7.555, 17.191], [8.946, 6.556, 25.629], [5.445, 9.361, 25.561], [7.479, 6.039, 18.995], [1.944, 4.114, 25.583], [5.448, 2.739, 24.115], [2.05, 0.141, 21.725], [7.501, 1.203, 15.819], [1.83, 8.13, 21.973], [0.196, 5.406, 25.207], [7.204, 2.975, 19.484], [3.694, 4.147, 23.629], [0.197, 0.15, 25.197], [4.122, 0.498, 20.578], [9.322, 6.0, 13.042], [1.892, 4.974, 18.874], [0.195, 4.148, 23.628], [5.446, 4.115, 25.583], [7.197, 4.149, 23.628], [7.272, 8.424, 19.857], [0.197, 1.625, 23.819], [8.949, 9.359, 25.562], [1.945, 6.556, 25.628], [9.0, 1.376, 18.381], [3.697, 6.87, 23.812], [0.196, 6.87, 23.811], [8.947, 7.986, 24.094], [0.109, 8.463, 19.909], [9.188, 2.99, 21.999], [1.948, 2.739, 24.114], [8.948, 1.299, 25.636], [7.196, 6.87, 23.811], [7.198, 1.624, 23.82], [4.625, 5.684, 18.025], [3.657, 2.971, 19.874], [0.293, 4.269, 21.577], [5.449, 1.299, 25.636], [1.948, 9.362, 25.563], [8.857, 4.035, 17.16], [8.903, 8.174, 21.903], [3.692, 9.395, 23.609], [2.454, 8.464, 15.552], [8.709, 3.567, 9.798], [2.232, 7.111, 17.722], [7.019, 5.302, 14.385], [0.902, 5.089, 16.331], [4.082, 7.635, 13.562], [6.135, 0.923, 18.232], [5.932, 0.552, 14.617], [7.379, 5.703, 16.709], [10.475, 4.422, 18.06], [8.844, 7.106, 15.977], [2.397, 1.469, 20.326], [2.994, 5.294, 17.304], [6.304, 9.557, 17.35], [5.634, 8.132, 11.572], [0.381, 2.464, 10.961], [4.98, 4.253, 14.854], [3.021, 8.252, 19.785], [2.08, 5.452, 21.357], [3.007, 9.19, 17.615], [2.41, 0.712, 18.553], [1.31, 3.097, 15.506], [0.474, 6.452, 12.106], [0.82, 9.384, 17.464], [10.084, 3.616, 19.755], [4.927, 10.208, 16.147], [5.049, 2.097, 14.52], [9.723, 9.235, 15.001], [10.241, 6.419, 18.404], [9.057, 0.18, 21.596], [6.268, 3.834, 16.626], [6.903, 0.823, 20.921], [0.417, 1.028, 20.104], [2.207, 3.36, 12.704], [0.511, 7.553, 16.351], [9.311, 0.763, 14.582]]}, "notes_on_the_results": {"known_limit": "Where our DFT code holds a lanthanide's 4f shell in the core, it uses pslibrary's PAW files with an added f projector. That projector was set by agreement with VASP, so a repeat in VASP isn't wholly independent. "}, "run_times": ["melt and quench of 2 cells with the learned potential PET-MAD, 64 runs (180 atoms): 2,581 to 5,042 s each on 4 vCPUs (AMD EPYC, Intel Xeon).", "r²SCAN relaxation in our DFT code, 128 runs (180 atoms): 157 to 736 s each on 16 vCPUs (AMD EPYC, Intel Xeon).", "HSE06 single point in our DFT code, 4 runs (180 atoms): 952 to 1,019 s each on 16 vCPUs (AMD EPYC)."]}